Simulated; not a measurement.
{"formula": "Cs3In2I5Br2", "space_group": "I4/mmm", "property": "optical response and colour of a metal", "method": {"name": "r²SCAN+rVV10", "program": "dft", "known_error": "In our tests on 21 metals, its reflectance near 633 nm missed the measured one by 4 percentage points in the median, but by 19 to 28 in copper, TiN and AuAl₂, and in an earlier test by 38 in VN."}, "notes": ["The spectrum is that of independent particles, without local fields or spin–orbit coupling. The free electrons' damping isn't calculated, but taken as 0.1 eV. The transitions between bands are smeared by 0.1 eV, and their lifetimes, which would smooth peaks and dips, are left out.", "A reflectance is a flat surface's at normal incidence, and the colour is that of its mirror reflection in daylight. They and ε are means over polarisations. The film is free-standing and has that mean ε, and the sunlight is AM1.5G. The sphere is far smaller than the wavelength, and a value for a range is a mean over photon energy.", "The lowest plasmon is taken as the first energy at which ε₁ rises through zero with an ε₂ under 2, or under 5 if that zero is sharp. The strongest peak of energy loss can lie far higher."], "caution": "Some of these results are doubtful; see the notes after them.", "values": {"unscreened_plasma_energy_of_free_electrons_eV": 2.4, "least_unscreened_plasma_energy_over_polarisations_eV": 0.18, "polarisation_of_plasmon_and_onset": "across c", "lowest_plasmon_eV": 1.43, "interband_onset_eV": 2.35, "width_of_clear_window_above_plasmon_eV": 0.93, "reflectance_percent": {"450 nm": 11, "550 nm": 11, "633 nm": 7, "650 nm": 7}, "permittivity_at_633_nm": {"ε1": 3.1, "ε2": 0.13}, "interband_ε2": {"0.5 eV": 5.6, "0.75 eV": 0.55, "1 eV": 0.0, "1.25 eV": 0.0, "1.5 eV": 0.0, "2 eV": 0.08, "3 eV": 0.9, "5 eV": 2.6}, "colour_CIELAB": {"L*": 39, "a*": -7, "b*": -2, "C*": 7}, "sunlight_absorbed_by_an_opaque_piece_percent": 73, "daylight_through_a_10_nm_film_percent": 91, "width_of_hyperbolic_range_eV": 0.51, "absorption_of_a_small_sphere_in_water_um2_per_um3": {"400 to 700 nm": 3.5, "700 to 1350 nm": 17}, "mean_interband_ε2_from_800_to_2500_nm": 0.96}, "structure": {"cell": {"a": 5.972, "c": 30.252}, "sites": [["Cs", "2a", 0, 0, 0], ["Cs", "4e", 0, 0, 0.1852], ["In", "4e", 0, 0, 0.3951], ["I", "2b", 0, 0, 0.5], ["I", "8g", 0, 0.5, 0.1], ["Br", "4e", 0, 0, 0.3016]], "relaxed_in": "r²SCAN+rVV10", "starting_structure": "a calculated one from the Alexandria database"}, "ground_state": {"method": "r²SCAN+rVV10", "program": "dft", "energy_above_hull_meV_per_atom": 53, "magnetic_order": "none"}, "notes_on_the_results": {"notes": ["The free electrons' plasma energy is 2.40 eV (2.9 across c and 0.2 along c). The plasmon is given for light polarised across c, where the crystal conducts best. With the transitions between bands, the lowest plasmon lies at 1.43 eV, where that polarisation's ε₁ rises through zero and ε₂, with the free electrons' part, is 0.29. By axis, the lowest plasmons are: 1.43 eV across c and 0.85 eV along c.", "Up to 8 eV, the mean ε₂ of the transitions between bands has 5 peaks, of which the lowest in energy and the most prominent are 6.2 at 0.6 eV, 2.6 at 4.0 eV, 3.1 at 5.2 eV and 4.9 at 6.9 eV. For light polarised across c, the ε₂ of the transitions between bands first reaches 1 at 2.35 eV. It stays under 1 from the plasmon up to 2.35 eV, which is a clear window of 0.93 eV.", "At 633 nm, depending on the polarisation, it reflects 5% across c and 13% along c, a contrast of 8 points.", "Between 0.5 and 5 eV, a small sphere of it in water absorbs with its most prominent peak at 1.06 eV, where its cross-section for each volume is 106 μm² per μm³ and ε is −3.5 + 0.71i for the polarisation that absorbs most. The sphere's plasmon needs ε₁ near −3.5 and a small ε₂.", "From 0.86 eV to 1.37 eV the crystal is hyperbolic: ε₁ is negative for one polarisation and positive for another, and in both larger in size than ε₂. The loss matters least at 0.87 eV, where ε is −7.2 + 1.3i across c and 0.41 + 0.05i along c. Its lower end is set by the positive ε₁, and just beyond it ε is 0.02 + 0.09i along c. Its upper end is set by the negative ε₁, and just beyond it ε is −0.31 + 0.33i across c.", "Along the direction that has next to no free electrons, ε₁ is negative near 0.8 eV, just above a strong transition between bands. Local fields would move that resonance up, and its lifetime, which the smearing here gives no far tail, would weaken it. So a contrast, a colour or a hyperbolic range that rests on it is unreliable.", "The remaining notes are on the crystal's structure and ground state.", "In our runs, under 1% of the halogen-rich crystals that began from a measured structure were metals without moments. So the real crystal may distort, split its valences or take moments, and have a gap, though HSE06 seldom opened one in such a metal's own structure."]}, "run_times": {"this_property": ["r²SCAN+rVV10 single point with independent-particle optics (12 atoms, 100 k-points, 50-point k-mesh for the optics, 216 bands, k·p interpolation between the k-points): 84 s on 4 vCPUs (Intel Xeon)."]}}